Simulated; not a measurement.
{"formula": "ScPTe", "space_group": "Pmmn", "property": "orbital make-up of the electronic states", "method": {"name": "r²SCAN+rVV10, with Löwdin's projections of the states", "program": "our DFT code", "known_error": "In our tests on 61 crystals, our DFT code and VASP agreed within 0.05 eV on a centre and 1 point on a share nine times in ten, but another choice of orbitals often changes a share by 10 to 60% of itself, and typically moves a centre by 0.1 eV, or by 0.3 for an early metal's d and 0.7 for a metal's p."}, "notes": ["Our DFT code projects the states on free atoms' orbitals, made orthogonal by Löwdin's method, and our own script averages over energy, so counts and shares are approximate.", "A shell's centre is the mean energy of the middle 80% of its filled states, over all its element's atoms, and its marks are the means around their 10% and 90% points. Its count includes its share of the bonds, so a formally empty shell has one too.", "Energies are from the Fermi level, and states are counted down to −17 eV. A shell may have gaps between its marks, so its centre is a mean and needn't be a level. Weight in a distant band can pull a mark far out, and the centre too.", "Densities of states are of both spins, and are converged to about 5%, except beside narrow peaks and in dips. Those at the Fermi level are averaged over about 0.1 eV, so beside a steep edge they take in its tail.", "The rest of the states lies in shells that aren't named, such as most elements' outer s, or in no orbital, as between the atoms. Most metals' empty p shells aren't projected on, so their neighbours' counts and shares take in part of that weight.", "The d shell of Sc is wide enough to take in part of the neighbours' states, so its weight in the filled states and at the Fermi level can be too high.", "These states are calculated without spin–orbit coupling, which would split Te 5p."], "caution": "The crystal's structure or ground state is in some doubt; see the notes after the results.", "structure": {"origin_choice": 2, "cell": {"a": 3.539, "b": 3.722, "c": 10.261}, "sites": [["Sc", "2a", 0.25, 0.25, 0.2006], ["P", "2b", 0.25, 0.75, 0.0008], ["Te", "2a", 0.25, 0.25, 0.6578]], "relaxed_in": "r²SCAN+rVV10", "starting_structure": "a calculated one from the Alexandria database"}, "values": {"filled_shells": {"Sc 3d": {"electrons_per_atom": 1.9, "centre_eV": -2.36, "lower_mark_eV": -8.1, "upper_mark_eV": -0.6}, "P 3p": {"electrons_per_atom": 3.5, "centre_eV": -3.78, "lower_mark_eV": -8.6, "upper_mark_eV": -1.2}, "Te 5s": {"electrons_per_atom": 1.8, "centre_eV": -10.74, "lower_mark_eV": -11.5, "upper_mark_eV": -7.9}, "Te 5p": {"electrons_per_atom": 4.5, "centre_eV": -2.23, "lower_mark_eV": -4.2, "upper_mark_eV": -0.7}}, "states_at_the_fermi_level_per_eV_per_atom": 0.34, "mean_states_per_eV_per_atom_in_ranges_from_the_fermi_level": {"−1.5 to 0 eV": 0.67, "−0.3 to 0 eV": 0.33, "0 to 0.3 eV": 0.32, "0 to 1.5 eV": 0.22}, "shares_at_the_fermi_level_percent": {"Te 5p": 43, "Sc 3d": 31, "P 3p": 19, "Te 5s": 1, "the rest": 7}, "states_at_the_fermi_level_per_eV_per_atom_of_its_element": {"Sc 3d": 0.32, "P 3p": 0.19, "Te 5s": 0.005, "Te 5p": 0.43}}, "ground_state": {"method": "r²SCAN+rVV10", "program": "our DFT code", "energy_above_hull_meV_per_atom": 78, "magnetic_order": "none"}, "notes_on_the_results": {"notes": ["Within 1.5 eV of the Fermi level the density of states, per eV and atom and averaged over about 0.1 eV, is highest (0.97) at −1.40 eV. Within 1.5 eV of the Fermi level it is lowest (0.16) at +0.65 eV.", "The remaining notes are on the crystal's structure and ground state.", "The crystal's relaxation began in space group P2_1/m with 6 atoms in the primitive cell, and ended within 0.03 Å of the higher symmetry of space group Pmmn.", "Started from a learned potential's guess instead, DFT relaxes the crystal into another form, with space group P2_1/m and 22.49 Å³ per atom, which is 13 meV per atom lower, and which the energy above the hull doesn't count."]}, "run_times": {"this_property": ["Our DFT code, r²SCAN+rVV10 single point with density of states (6 atoms, 400 k-points, 2,394-point k-mesh for the density of states): 19 s on 16 vCPUs (AMD EPYC)."]}}